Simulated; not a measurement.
{"formula": "AgBiOTe", "space_group": "P4/nmm", "property": "relaxed structure and formation energy", "method": {"name": "r²SCAN", "program": "dft", "known_error": "On compounds other than oxides and halides in our tests, it missed measured formation enthalpies by 0.06 eV per atom and volumes by 1.6% on average. Its competing phases and elements may have used any of our builds. Put on one zero, their energies agreed within 0.13 meV per atom in nine of ten, but about one magnetic run in fifty ended in another state."}, "notes": ["A learned potential took the relaxation's first steps, and DFT finished it. No distortion of lower symmetry was looked for, except any that an order of spins or orbitals brings, so the crystal may be unstable against one.", "The values with spin–orbit coupling rest on a further run, with no atom moved. All the others leave it out. In our tests on four compounds of Pb, formation energies lay 0.12 eV per atom below measured enthalpies on average without the coupling, and 0.03 below with it.", "The hull is built from a list of measured and predicted phases of these elements, in the same method. Most of those were relaxed by a learned potential and then loosely by DFT, which in a few left the potential's cell as it was.", "In our tests the cohesive energies of 22 transition metals missed by 0.4 eV per atom on average, and a compound carries its elements' errors in proportion.", "Without spin–orbit coupling, which lowers free atoms of Tl, Pb, Bi and Po, the cohesive energy is too high.", "The formation energy is relative to fcc Ag, rhombohedral Bi, O₂ molecules and trigonal Te.", "Our list of phases has no other structure of this formula, so none was compared.", "Its two gaps alone don't show whether spin–orbit coupling has inverted the bands.", "r²SCAN puts Cu's and Ag's filled d levels too high, so such a compound's gap is typically 0.6 to 1.1 eV too narrow, and can close.", "With spin–orbit coupling a gap in r²SCAN is usually too narrow, unless the bands are inverted, so it needn't be nearer the real one than the gap without."], "caution": "Some of these results are doubtful; see the notes after them.", "structure": {"origin_choice": 2, "cell": {"a": 4.094, "c": 10.139}, "sites": [["Ag", "2a", 0.75, 0.25, 0], ["Bi", "2c", 0.25, 0.25, 0.3823], ["O", "2b", 0.75, 0.25, 0.5], ["Te", "2c", 0.25, 0.25, 0.7968]], "relaxed_in": "r²SCAN", "before_relaxation": {"source": "a calculated one, made by putting other elements into a structure from the Materials Project or the Crystallography Open Database and relaxing it with the learned potential PET-OMat", "space_group": "P4/nmm", "origin_choice": 2, "cell": {"a": 4.137, "c": 10.179}, "sites": [["Ag", "2a", 0.75, 0.25, 0], ["Bi", "2c", 0.25, 0.25, 0.3822], ["O", "2b", 0.75, 0.25, 0.5], ["Te", "2c", 0.25, 0.25, 0.7966]]}}, "values": {"formation_energy_eV_per_atom": -0.621, "energy_above_hull_meV_per_atom": 13, "cohesive_energy_eV_per_atom": 3.19, "band_gap_eV": 0.33, "gap_is_direct": false, "least_direct_gap_eV": 0.68, "density_g_per_cm3": 9.0, "volume_Å3_per_atom": 21.24, "magnetic_order": "none", "formation_energy_with_spin_orbit_eV_per_atom": -0.515, "band_gap_with_spin_orbit_eV": 0.14, "least_direct_gap_with_spin_orbit_eV": 0.28, "dimensions_of_bonding": 3, "is_polar": false, "nearest_neighbours_Å": {"Bi–O": 2.37, "Ag–Ag": 2.89, "Ag–Te": 2.9}, "neighbours": {"Ag": "4 Ag at 2.89 Å and 4 Te at 2.90 Å", "Bi": "4 O at 2.37 Å and 4 Te at 3.42 Å [BiO₄Te₄ square antiprism]", "O": "4 Bi at 2.37 Å", "Te": "4 Ag at 2.90 Å and 4 Bi at 3.42 Å"}, "shortest_distances_of_other_pairs_Å": {"Bi–Bi": 3.75}, "lowest_mixture_of_other_formulas": [{"formula": "Bi2O2Te", "space_group": "I4/mmm", "share_of_atoms": 0.625, "formation_energy_eV_per_atom": -0.953, "structure_is_from": "the Materials Project"}, {"formula": "Ag2Te", "space_group": "P2_1/c", "share_of_atoms": 0.375, "formation_energy_eV_per_atom": -0.103, "structure_is_from": "our own calculations"}], "energy_above_that_mixture_meV_per_atom": 13}, "notes_on_the_results": {"notes": ["With a gap as narrow as this crystal's, r²SCAN can put the wrong valley lowest, as it does in Ge.", "Through its 4 Te, Ag shares edges with 4 Ag and 4 Bi, and corners with 4 Ag (Ag–Te–Ag 90°) and 8 Bi. Through its 4 O and 4 Te, Bi shares faces with 4 Bi, edges with 4 Ag and 4 Bi, and corners with 8 Ag and 4 Bi.", "The strongest bonds, judged by their lengths, form layers, but the longer bonds between those, of which the shortest is Bi–Te at 3.42 Å, add up to enough for the network to count as three-dimensional.", "No moments survive from a start with parallel spins.", "The band gap is indirect, from a point near k = (0.39, 0, 0.5) to Γ. The least direct gap lies at Z. Here k is in the reciprocal axes of the conventional cell."]}, "run_times": {"relaxation_and_ground_state": ["The learned potential PET-MAD, first guess at the structure, which DFT may not use (8 atoms): 11 s on 4 vCPUs (AMD EPYC).", "r²SCAN single point, 5 runs (8 atoms): from 6 s (72 k-points, light settings) to 11 s (256 k-points) on 4 vCPUs (AMD EPYC), summing to 39 s.", "r²SCAN relaxation, 2 runs (8 atoms): 12 s (100 k-points, 5 steps) and 14 s (256 k-points, 3 steps) on 4 vCPUs (AMD EPYC).", "r²SCAN single point with band energies, 2 runs (8 atoms, 128 k-points): 10 s (bands at 19 k-points) and 16 s (bands at 92 k-points) on 4 vCPUs (AMD EPYC).", "r²SCAN+SOC single point with band energies (8 atoms, 72 k-points, bands at 12 k-points): 19 s on 4 vCPUs (AMD EPYC).", "r²SCAN+SOC single point with band energies (8 atoms, 72 k-points, with a search for the band edges over many further k-points): 11 s on 16 vCPUs (AMD EPYC).", "Together these used 11 vCPU-minutes."]}}